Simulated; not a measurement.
{"material": "amorphous Si₉₅H₅ at 2.404 g/cm³", "family": "covalent amorphous films", "design": {"base": "Si", "second": "H", "second_percent": 5, "third": null, "third_percent": 0, "fourth": null, "fourth_percent": 0, "packing": 104}, "nominal_atomic_percent": {"H": 5.0, "Si": 95.0}, "method": "One cell of this glass, which learned potentials quenched from the melt and DFT then relaxed. One cell's values scatter about the glass's. Springs hindered gas molecules from forming while it was hot, and where there is Si they also hinder any O from bonding to C or H. The density is an input. So fast a quench leaves far more dangling bonds than a real film has, and the composition may really crystallise or unmix. VASP then calculated the cells in r²SCAN+rVV10 at one k-point, without spin. A cell counts as relaxed if no force is over 0.15 eV/Å. A learned potential proposes how the ions follow a strain or a field, and directions in which it slides are pinned. That can leave one cell's modulus a fifth too high. The moduli are Voigt's averages, an upper bound. Neighbours are counted within 0.4 Å of the sum of their covalent radii but not across four-membered rings, and their means are over the atoms other than hydrogen. The mean bond length averages each kind of bond's median, and leaves out bonds to hydrogen. The formation energy is from the elements' crystals and molecules, whose runs had their own cutoff and k-meshes, with no correction. The electrons' responses are plain r²SCAN's. The spectrum is of independent electrons on a finer mesh, with the empty bands raised by HSE06's shift. The index is at 633 nm, from ε∞ in a finite field, with that spectrum's dispersion. A defect's absorption can pull a cell's index below √ε∞.", "check_against_measurements": {"summary": "Against measurements on deposited films, at their measured densities, this method's mean error, and its root-mean-square error in a change, were: Young's modulus 15% high and 31% (9 cases, and 4 with no value); index 31% high and 76% (10 cases, and 7 with no value); dielectric constant κ 4% low and 23% (13 cases, and 1 with no value). Over amorphous materials of all sorts, they were 1% high and 2% for 50 bond lengths, and 1% high and 13% for 53 coordination numbers. The index did no better than predicting no change. No formation energy or thermal conductivity was compared.", "properties": {"Young's modulus": {"bar": "missed, with an error in a change of 31%, against a bar of 22% and 143% for predicting no change", "least_change_taken_as_resolved": "37%"}, "dielectric constant κ": {"bar": "missed, with an error in a change of 23%, against a bar of 15% and 40% for predicting no change", "least_change_taken_as_resolved": "27%"}, "mean bond length": {"bar": "missed, with an error in a change of 2.7% among films, against a bar of 2% and 22% for predicting no change", "least_change_taken_as_resolved": "4%"}, "mean coordination number": {"bar": "missed, with an error in a change of 13% (15% among films), against a bar of 10% and 69% for predicting no change", "least_change_taken_as_resolved": "17%"}}, "failed": {"refractive index": "an error in a change of 76%, against a bar of 3.5% and 18% for predicting no change"}}, "atoms_in_the_cell": {"H": 4, "Si": 97}, "density_g_per_cm3": 2.404, "youngs_modulus_gpa": 121.754, "mean_coordination": 4.021, "mean_bond_length_angstrom": 2.34, "formation_energy_ev_per_atom": 0.247, "pressure_gpa": 2.906, "bulk_modulus_gpa": 88.701, "shear_modulus_gpa": 47.888, "hse06_gap_between_levels_at_gamma_ev": 0.094, "failures": ["It gave no response to a field. Its gap in r²SCAN is under 0.25 eV, which is too narrow for a finite field."], "structure_from_the_learned_potential": {"cubic_cell_side_angstrom": 12.352, "positions_angstrom": {"H": [[10.923, 5.816, 8.894], [8.122, 6.314, 8.58], [7.028, 8.167, 7.22], [7.094, 5.131, 6.906]], "Si": [[9.694, 6.827, 6.341], [9.034, 2.201, 1.756], [7.534, 6.07, 5.806], [0.565, 1.653, 12.335], [10.986, 11.069, 10.451], [3.829, 11.757, 7.903], [5.404, 10.447, 0.72], [0.696, 5.39, 1.441], [3.423, 7.556, 12.017], [10.385, 10.292, 4.709], [8.339, 4.536, 10.998], [3.212, 9.352, 10.513], [10.635, 1.128, 6.994], [9.136, 9.857, 1.141], [4.542, 9.603, 8.614], [4.669, 9.858, 2.858], [7.632, 0.467, 2.611], [5.593, 3.352, 1.13], [1.672, 0.259, 8.252], [10.71, 4.077, 11.46], [7.978, 0.708, 11.549], [5.028, 3.619, 8.116], [1.464, 11.013, 5.124], [12.256, 7.785, 10.711], [7.792, 4.605, 4.034], [10.978, 3.182, 8.08], [2.353, 2.72, 3.069], [4.994, 12.123, 5.892], [0.509, 0.487, 6.288], [9.569, 1.381, 5.001], [11.753, 5.644, 10.132], [6.926, 12.305, 9.672], [0.859, 5.549, 3.791], [1.365, 8.818, 9.251], [9.876, 8.625, 7.815], [3.486, 5.626, 10.685], [7.208, 6.869, 1.51], [5.426, 1.885, 4.97], [0.263, 10.842, 8.778], [4.411, 6.263, 3.578], [7.136, 6.17, 9.689], [3.916, 2.488, 9.926], [5.506, 1.542, 2.655], [3.532, 11.421, 4.192], [5.676, 8.155, 0.223], [9.923, 0.763, 10.248], [12.152, 11.289, 3.579], [4.402, 7.598, 7.376], [6.917, 10.792, 5.731], [1.774, 3.413, 0.885], [8.343, 8.409, 2.887], [6.473, 9.153, 4.159], [8.565, 0.985, 8.308], [1.155, 5.475, 7.28], [6.957, 8.226, 10.707], [10.986, 1.051, 1.191], [7.608, 2.671, 5.296], [10.151, 7.984, 4.322], [2.988, 4.634, 4.3], [10.335, 8.9, 10.081], [2.067, 7.618, 7.314], [1.719, 3.2, 6.85], [1.221, 8.604, 2.166], [1.118, 7.344, 0.285], [7.751, 9.457, 7.444], [8.959, 8.348, 11.755], [11.424, 10.031, 6.859], [6.127, 5.134, 2.519], [9.815, 4.012, 3.046], [0.668, 2.309, 4.695], [5.594, 7.323, 5.33], [11.773, 2.276, 10.311], [3.795, 3.674, 11.977], [3.912, 3.34, 6.059], [7.56, 2.845, 0.029], [7.282, 3.097, 7.54], [4.999, 5.82, 8.881], [0.693, 10.732, 1.537], [11.038, 11.12, 0.485], [0.104, 7.736, 3.978], [9.034, 6.226, 0.214], [0.862, 8.906, 5.84], [11.384, 1.096, 3.495], [11.254, 5.074, 6.712], [8.9, 3.308, 9.054], [10.764, 5.076, 1.221], [4.672, 0.335, 9.865], [11.565, 4.126, 4.616], [3.765, 11.338, 11.6], [1.667, 2.469, 9.171], [6.688, 10.044, 9.345], [8.565, 11.759, 4.509], [3.369, 0.696, 2.55], [2.155, 12.324, 0.65], [1.5, 4.871, 9.535], [7.504, 11.451, 0.784], [3.464, 7.964, 2.257]]}}, "structure_relaxed_by_dft": {"cubic_cell_side_angstrom": 12.352, "positions_angstrom": {"H": [[10.91, 5.757, 8.942], [8.142, 6.491, 8.725], [7.051, 8.136, 7.208], [7.105, 5.158, 6.986]], "Si": [[9.738, 6.777, 6.376], [9.019, 2.215, 1.767], [7.562, 6.06, 5.886], [0.564, 1.71, 12.295], [10.859, 11.141, 10.377], [3.802, 11.774, 7.891], [5.351, 10.473, 0.771], [0.701, 5.406, 1.415], [3.37, 7.517, 11.733], [10.393, 10.249, 4.699], [8.364, 4.564, 11.041], [3.18, 9.399, 10.409], [10.637, 1.064, 6.852], [9.137, 9.873, 1.136], [4.517, 9.616, 8.539], [4.747, 10.043, 2.999], [7.599, 0.446, 2.59], [5.583, 3.402, 1.128], [1.633, 0.254, 8.233], [10.652, 4.106, 11.499], [7.892, 0.733, 11.55], [5.176, 3.557, 8.071], [1.499, 10.968, 5.107], [12.235, 7.814, 10.759], [7.818, 4.663, 4.056], [10.94, 3.053, 8.052], [2.379, 2.758, 3.044], [5.048, 12.23, 5.964], [0.524, 0.451, 6.231], [9.598, 1.384, 4.851], [11.733, 5.666, 10.198], [6.94, 12.186, 9.674], [0.862, 5.539, 3.772], [1.295, 8.824, 9.227], [9.898, 8.575, 7.851], [3.497, 5.569, 10.526], [7.131, 6.947, 1.584], [5.487, 1.919, 4.919], [0.199, 10.86, 8.766], [4.445, 6.318, 3.674], [7.118, 6.157, 9.765], [4.023, 2.482, 9.877], [5.493, 1.558, 2.611], [3.559, 11.554, 4.278], [5.412, 8.136, 0.427], [9.754, 0.874, 10.168], [12.167, 11.245, 3.553], [4.393, 7.585, 7.355], [6.995, 10.889, 5.904], [1.799, 3.445, 0.847], [8.323, 8.478, 2.916], [6.54, 9.259, 4.272], [8.473, 0.706, 8.058], [1.181, 5.418, 7.345], [6.813, 8.162, 10.91], [10.963, 1.066, 1.121], [7.683, 2.693, 5.251], [10.156, 7.933, 4.307], [3.009, 4.665, 4.298], [10.293, 8.91, 10.121], [2.04, 7.581, 7.321], [1.843, 3.231, 6.756], [1.312, 8.635, 2.144], [1.211, 7.349, 0.272], [7.761, 9.415, 7.55], [8.91, 8.345, 11.788], [11.418, 9.981, 6.846], [6.115, 5.157, 2.563], [9.816, 4.051, 3.041], [0.685, 2.292, 4.672], [5.667, 7.366, 5.367], [11.661, 2.305, 10.318], [3.821, 3.689, 11.923], [4.032, 3.384, 6.014], [7.549, 2.882, 0.051], [7.376, 2.801, 7.527], [5.059, 5.775, 8.789], [0.665, 10.729, 1.472], [11.007, 11.144, 0.409], [0.118, 7.732, 3.925], [8.934, 6.242, 0.285], [0.867, 8.865, 5.818], [11.433, 1.058, 3.407], [11.286, 5.0, 6.737], [8.914, 3.063, 9.171], [10.752, 5.149, 1.232], [4.695, 0.307, 9.851], [11.573, 4.107, 4.612], [3.742, 11.337, 11.597], [1.806, 2.491, 9.038], [6.627, 9.92, 9.449], [8.578, 11.735, 4.482], [3.348, 0.724, 2.536], [2.123, 12.346, 0.623], [1.443, 4.809, 9.602], [7.474, 11.433, 0.753], [3.562, 8.141, 2.519]]}}, "run_times": ["melt and quenches on learned NEPs in LAMMPS, and an anneal on PET-MAD-S 1.6, 6 runs (101 to 106 atoms): 3,317 to 3,671 s each on 4 vCPUs (AMD EPYC).", "r²SCAN+rVV10 relaxation in VASP, 6 runs (101 to 106 atoms): 135 to 856 s each on 16 vCPUs (AMD EPYC).", "a step, with no result, 4 runs: 34 to 114 s each on 16 vCPUs (AMD EPYC, Intel Xeon).", "r²SCAN+rVV10 elastic constants in VASP, 6 runs (101 to 106 atoms): 477 to 662 s each on 16 vCPUs (AMD EPYC, Intel Xeon).", "HSE06 levels in VASP, 4 runs (101 to 106 atoms): 58 to 277 s each on 16 vCPUs (AMD EPYC, Intel Xeon).", "r²SCAN optical spectrum in VASP, 4 runs (101 to 106 atoms): 197 to 329 s each on 16 vCPUs (AMD EPYC, Intel Xeon)."]}